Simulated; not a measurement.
{"formula": "K3Np(PO4)2", "space_group": "P2_1/m", "property": "magnetic ordering temperature, exchange couplings and magnons", "method": {"name": "r²SCAN+U (U = 1 eV on Np) fit to collinear orders' energies, with a classical Monte Carlo", "program": "The DFT code and UppASD 6.0.2", "known_error": "Our tests had too few crystals with such spins to give its error."}, "notes": ["These values belong to the calculated collinear order, which may well not be the real one, and another order would have others.", "The couplings are from the energies of collinear orders, with the relaxed crystal held. 15 runs were made, in cells of up to 56 atoms. The k-meshes have 12 to 24 points.", "The Curie–Weiss temperature is much rougher than an ordering temperature, and can have the wrong sign where couplings compete.", "With the same couplings, quantum spins S would have mean-field and Curie–Weiss temperatures (S + 1)/S times as large as these classical ones.", "With a U the couplings and magnons may still be too strong. Classical spins order too low, which can hide that in the temperature.", "The remaining notes are on the crystal's structure and ground state.", "The ground state's moments on neptunium are the spins alone, without the orbital moments that spin–orbit coupling brings. The real moments on neptunium, and their order, may be quite different, or they may vanish.", "With spin–orbit coupling a gap in r²SCAN+U is usually too narrow, so it needn't be nearer the real one than the gap without.", "r²SCAN+U can choose the wrong magnetic order, or give one to a crystal that really has none."], "caution": "Some of these results are doubtful; see the notes after them.", "structure": {"cell": {"a": 7.471, "b": 5.628, "c": 9.61, "beta": 90.81}, "sites": [["K", "2e", 0.0101, 0.25, 0.1907], ["K", "2e", 0.2983, 0.25, 0.9158], ["K", "2e", 0.8612, 0.25, 0.5944], ["Np", "2e", 0.5088, 0.25, 0.2928], ["P", "2e", 0.3001, 0.25, 0.5742], ["P", "2e", 0.7376, 0.25, 0.9153], ["O", "2e", 0.2181, 0.25, 0.4254], ["O", "2e", 0.5059, 0.25, 0.5604], ["O", "2e", 0.6823, 0.25, 0.0701], ["O", "2e", 0.9404, 0.25, 0.9005], ["O", "4f", 0.2398, 0.0257, 0.6535], ["O", "4f", 0.3427, 0.5263, 0.1561]], "relaxed_in": "r²SCAN+U (U = 1 eV on Np)", "starting_structure": "a guess, made by putting other elements into another crystal's structure, and relaxing or resizing it with learned potentials"}, "values": {"curie_temperature_K": null}, "ground_state": {"method": "r²SCAN+U", "program": "dft", "energy_above_hull_meV_per_atom": 0, "magnetic_order": "ferromagnetic", "kind_of_order_is_decided_in_this_method": false}, "notes_on_the_results": {"notes": ["Because of the f moments of Np, none of the figures below is given as a value.", "They are fitted to E = −Σ J e·e over pairs of unit vectors, so a positive J favours parallel spins. There are 6 couplings, out to 9.4 Å, which take in those of longer bonds. Of the couplings, 1 is too small to tell from none, and taken as none. The fit has no separate term for 2 bonds within that reach, the shortest at 9.08 Å, so their couplings are either missing or taken in by others. The fit misses the energies by 0.00 meV per spin, where those energies span 0.20 meV per spin. The spins are Np 4.0 μB, by the orders' net moments. Spin–orbit coupling is left out, and the functional describes the f moments of Np badly, so what follows may be far from the truth. One of the orders lies 0.06 meV per spin below the calculated order.", "The chief couplings in meV, each with the first atom's number of such neighbours: Np–Np +0.06 (2 at 4.88 Å), −0.07 (2 at 5.63 Å), +0.01 (2 at 6.29 Å), 0.00 (2 at 7.47 Å), 0.00 (4 at 9.35 Å).", "All of one atom's couplings add up to: Np +0.01 meV.", "Cooled in UppASD, the model ends in a spiral or canted state, 0.07 meV per spin below this order. That gain is 95.9% of the cooled state's energy. In that state the Np–Np pairs at 4.88 Å that are parallel in this order have a mean cosine of +0.26, and the Np–Np pairs at 5.63 Å that are parallel in this order have a mean cosine of −0.87.", "In a classical Monte Carlo (UppASD) the cooled state orders at 0.15 K, against 0.59 K in mean field. That state isn't the collinear order that was calculated. In one direction its order has next to no stiffness, since its layers or chains are hardly coupled or since couplings cancel, and a lone layer or chain of such spins never quite orders. So the Monte Carlo's figure is only an estimate: the temperature at which the order spreads across the finite sample that was simulated, or across one of its layers. Whether and where the real crystal orders would depend on its anisotropy and on quantum fluctuations, which are left out. The Curie–Weiss temperature is +0.02 K for these classical spins.", "The remaining notes are on the crystal's structure and ground state.", "The magnetic order is undecided, since the lowest states are too close to rank with confidence.", "The gap depends on the order: in r²SCAN+U and on the same k-points, another state, with opposed spins and no net moment, has a gap that is 0.08 eV wider."]}, "run_times": {"this_property": ["r²SCAN+U single point, 15 runs (spin-polarised): from 36 s (56 atoms, 12 k-points) to 1.9 min (56 atoms, 18 k-points) on 16 vCPUs, summing to 14 min.", "UppASD, classical Heisenberg Monte Carlo temperature scan with the model's ground state (2 spins and 12 couplings per cell, supercells of some thousands of spins): 22 s on 16 vCPUs (Intel Xeon).", "Together these used 4.0 vCPU-hours."]}}